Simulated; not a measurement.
{"formula": "Sr2CoGaN", "space_group": "P4/mmm", "property": "plasma frequency and Fermi velocity", "method": {"name": "r²SCAN", "program": "The DFT code and BoltzTraP2 26.3.1", "known_error": "In our tests on 28 metals, its plasma frequencies missed the measured ones by 13% in the median and were mostly too high, most of all in the magnets Fe and FeSn, at 1.7 and 2.6 times the measured."}, "notes": ["BoltzTraP2 interpolated the bands from 105 irreducible k-points. The sums over the Fermi surface are at 300 K, without spin–orbit coupling. The plasma frequency is Drude's, unscreened. All electrons are taken to have one mean free path λ, which isn't calculated. Correlations that make electrons heavier are left out.", "These are the figures of the magnetic order that is given, and can change much with that order.", "The remaining notes are on the crystal's structure and ground state.", "r²SCAN can give a metal moments that are too large, or that the real one lacks, and can choose the wrong order.", "r²SCAN puts the magnetic metals Cr, Fe and Co too low in energy beside many of their compounds, so this crystal's energy above the hull may be too high."], "structure": {"cell": {"a": 5.514, "c": 3.57}, "sites": [["Sr", "2e", 0, 0.5, 0.5], ["Co", "1a", 0, 0, 0], ["Ga", "1c", 0.5, 0.5, 0], ["N", "1b", 0, 0, 0.5]], "relaxed_in": "r²SCAN", "starting_structure": "a calculated one from the Alexandria database"}, "values": {"plasma_frequency_eV": 2.73, "rms_fermi_velocity_1e5_m_per_s": 4.0, "resistivity_times_mean_free_path_1e-16_ohm_m2": 28.7, "lowest_plasma_frequency_eV": 2.36, "highest_plasma_frequency_eV": 3.35, "resistivity_times_mean_free_path_along_best_axis_1e-16_ohm_m2": 20.8, "resistivity_times_mean_free_path_along_worst_axis_1e-16_ohm_m2": 35.4}, "ground_state": {"method": "r²SCAN", "program": "dft", "energy_above_hull_meV_per_atom": 116, "magnetic_order": "antiferromagnetic"}, "notes_on_the_results": {"notes": ["The plasma frequency is 2.36 eV in the ab plane and 3.35 along c, with a root mean square of 2.73. On their own k-mesh, these sums have 0.39 states per eV and atom at the Fermi level.", "The resistivity times λ is 35.4 × 10⁻¹⁶ Ω m² in the ab plane and 20.8 along c, with a harmonic mean of 28.7."]}, "run_times": {"this_property": ["r²SCAN single point with band energies, 3 runs (10 atoms, 392 k-points, spin-polarised): from 21 s (bands at 48 k-points) to 38 s (bands at 320 k-points) on 16 vCPUs (Intel Xeon), summing to 82 s.", "BoltzTraP2, band interpolation and Boltzmann transport, 2 runs (10 atoms, 10 bands): 4 s (48 irreducible k-points) and 6 s (105 irreducible k-points) on 4 vCPUs (AMD EPYC).", "Together these used 23 vCPU-minutes."]}}